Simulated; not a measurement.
{"formula": "Tl2Al2Sb2O7", "space_group": "P-3m1", "property": "refractive index and optical absorption", "method": {"name": "r²SCAN by independent particles, moved to HSE06's gap, without excitons, local fields, phonons or spin–orbit coupling", "program": "dft", "known_error": "In our tests on 54 crystals with direct gaps over 1.2 eV, it missed the refractive index measured below the gap by 3% on average, while Abbe numbers were about a quarter too high, and absorption near the edge was often only half the measured."}, "notes": ["If p, d or f levels of Tl and Sb form a band edge, spin–orbit coupling mixes them, which can brighten a weak or forbidden transition, though not one that parity forbids, and can shrink the spread between polarisations.", "The remaining notes are on the crystal's structure and ground state.", "The gap in r²SCAN is typically 20 to 30% too narrow, by our tests."], "caution": "Some of these results are doubtful; see the notes after them.", "structure": {"cell": {"a": 5.686, "c": 8.345}, "sites": [["Tl", "2d", "1/3", "2/3", 0.4082], ["Al", "2c", 0, 0, 0.205], ["Sb", "2d", "1/3", "2/3", 0.8481], ["O", "1a", 0, 0, 0], ["O", "6i", 0.168, 0.832, 0.7193]], "relaxed_in": "r²SCAN", "starting_structure": "a calculated one, made by putting other elements into a structure from the Materials Project or the Crystallography Open Database and relaxing it with the learned potential PET-OMat"}, "values": {"refractive_index_at_long_wavelengths": 1.97, "electronic_permittivity": 3.87, "refractive_index_at_589_nm": 2.03, "refractive_index_at_589_nm_by_polarisation": {"across c": 2.05, "along c": 2.0}, "birefringence_at_long_wavelengths": 0.041, "birefringence_at_589_nm": 0.047, "abbe_number": 21, "onset_of_direct_absorption_at_1_per_μm_eV": 4.27, "onset_above_band_gap_eV": 0.2, "onset_of_direct_absorption_at_10_per_μm_eV": 4.71, "direct_absorption_at_589_nm_per_μm": 0, "efficiency_of_an_ideal_solar_cell_0.5_μm_thick_by_direct_absorption_percent": 0.0}, "ground_state": {"method": "r²SCAN", "program": "dft", "energy_above_hull_meV_per_atom": 12, "magnetic_order": "none"}, "notes_on_the_results": {"notes": ["Every transition is moved up by 0.63 eV, which makes the least direct gap 4.12 eV, as in HSE06. The band gap in HSE06 is 4.07 eV, and without phonons nothing is absorbed between the two.", "The transition across r²SCAN's least direct gap, at K, is weak: its Kane energy 2|p|²/m is 0.25 eV, as a mean over polarisations (0.37 across c and 0.00 along c). That is summed over the 2 transitions within about 0.03 eV of the lowest. The first transition at that point whose mean Kane energy is 1 eV or more lies 0.44 eV higher.", "Some polarisation reaches 1 per μm at 4.21 eV, and at 4.68 eV all of them do, a spread of 0.47 eV. By axis, it is first reached at 4.21 eV across c and 4.68 eV along c.", "Up to 11 eV, the mean ε₂, smoothed by 0.1 eV, has peaks of 5.4 at 5.7 eV, 4.7 at 7.7 eV and 4.3 at 9.0 eV.", "Spin–orbit coupling, which is left out, narrows the least direct gap by 0.07 eV, and may move the onsets by as much.", "The onsets share the error of HSE06's gap. In our tests on crystals other than halides to which it gave 4 to 6 eV, HSE06 missed 14 measured band gaps by 0.4 eV on average, nearly always too narrow, and 28 edges of absorption by as much, either way."]}, "run_times": {"this_property": ["HSE06 single point with band energies (13 atoms, 36 k-points, bands at 4 k-points): 36 s on 16 vCPUs (Intel Xeon).", "r²SCAN single point with independent-particle optics (13 atoms, 100 k-points, 99 bands, k·p interpolation between the k-points): 46 s on 4 vCPUs (Intel Xeon).", "r²SCAN single point with independent-particle optics (13 atoms, 100 k-points, 1 k-point for the optics, 23 empty bands): 13 s on 4 vCPUs (Intel Xeon).", "Together these used 14 vCPU-minutes."]}}